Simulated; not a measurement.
{"formula": "Cu2CrBr6", "space_group": "C2/c", "property": "relaxed structure and formation energy", "method": {"name": "r²SCAN+U+rVV10 (U = 3 eV on Cu and 1 eV on Cr)", "program": "dft", "known_error": "On oxides, oxysalts and halides of mono- and divalent Cu in our tests, each left out of the fit of its elements' energies, it missed measured formation enthalpies by 0.02 eV per atom on average. Its competing phases and elements may have used any of our builds. Put on one zero, their energies agreed within 0.13 meV per atom in nine of ten, but about one magnetic run in fifty ended in another state."}, "notes": ["A learned potential took the relaxation's first steps, and DFT finished it. No distortion of lower symmetry was looked for, except any that an order of spins or orbitals brings, so the crystal may be unstable against one.", "The hull is built from a list of measured and predicted phases of these elements, in the same method. Most of those were relaxed by a learned potential and then loosely by DFT, which in a few left the potential's cell as it was.", "The energies of the metals with a U, and of O₂, F₂ and Cl₂, each have a shift that is fitted to measured formation enthalpies.", "A label such as Br1 counts that element's sites, in the structure's order.", "The formation energy is relative to Cu's fitted energy, Cr's fitted energy and solid Br₂.", "Our list of phases has no other structure of this formula, so none was compared.", "r²SCAN+U+rVV10 can choose the wrong magnetic order, or give one to a crystal that really has none."], "caution": "Some of these results are doubtful; see the notes after them.", "values": {"formation_energy_eV_per_atom": -0.646, "energy_above_hull_meV_per_atom": 62, "band_gap_eV": 0.0, "states_at_fermi_level_per_eV_per_atom": 0.18, "unenhanced_sommerfeld_coefficient_mJ_per_K2_per_mol_of_atoms": 0.41, "density_g_per_cm3": 4.72, "volume_Å3_per_atom": 25.75, "magnetic_order": "ferrimagnetic", "kind_of_order_is_decided_in_this_method": true, "net_moment_μB_per_formula_unit": 2.0, "dimensions_of_bonding": 2, "is_polar": false, "nearest_neighbours_Å": {"Cu–Br": 2.35, "Cr–Br": 2.5}, "neighbours": {"Cu": "4 Br (2 at 2.35, 1 at 2.47 and 1 at 2.66 Å) and 1 Cu at 2.62 Å [CuBr₄, with angles of 92 to 147°]", "Cr": "6 Br (2 at 2.50, 2 at 2.52 and 2 at 2.53 Å) [CrBr₆ octahedron, angles 86 to 98°]", "Br1": "2 Cr at 2.50 and 2.53 Å (94° apart)", "Br2": "3 Cu (1 at 2.35, 1 at 2.47 and 1 at 2.66 Å)", "Br3": "1 Cu at 2.35 Å and 1 Cr at 2.52 Å (Cu–Br–Cr 116°)"}, "shortest_distances_of_other_pairs_Å": {"Cr–Cr": 3.68}, "lowest_mixture_of_other_formulas": [{"formula": "CrBr3", "space_group": "R-3", "share_of_atoms": 0.444, "formation_energy_eV_per_atom": -0.996, "structure_is_from": "the Materials Project"}, {"formula": "Cu3Br4", "space_group": "P-43m", "share_of_atoms": 0.389, "formation_energy_eV_per_atom": -0.489, "structure_is_from": "OQMD"}, {"formula": "CuBr2", "space_group": "C2/m", "share_of_atoms": 0.167, "formation_energy_eV_per_atom": -0.451, "structure_is_from": "the Materials Project"}], "energy_above_that_mixture_meV_per_atom": 62}, "structure": {"cell": {"a": 12.499, "b": 12.008, "c": 6.338, "beta": 103.01}, "sites": [["Cu", "8f", 0.0765, 0.0957, 0.1383], ["Cr", "4e", 0, 0.4223, 0.25], ["Br", "8f", 0.1164, 0.4292, 0.6268], ["Br", "8f", 0.1164, 0.09, 0.569], ["Br", "8f", 0.1294, 0.2838, 0.1402]], "relaxed_in": "r²SCAN+U+rVV10 (U = 3 eV on Cu and 1 eV on Cr)", "before_relaxation": {"source": "a calculated one from the Alexandria database", "space_group": "C2/c", "cell": {"a": 14.366, "b": 12.242, "c": 6.514, "beta": 107.36}, "sites": [["Cu", "8f", 0.0722, 0.0986, 0.164], ["Cr", "4e", 0, 0.4234, 0.25], ["Br", "8f", 0.1028, 0.4323, 0.6383], ["Br", "8f", 0.1123, 0.0785, 0.561], ["Br", "8f", 0.114, 0.2858, 0.1654]]}}, "notes_on_the_results": {"notes": ["The states at the Fermi level are averaged over about 0.1 eV. Its bands overlap so little that this average may be what gives it most of them, so they and the Sommerfeld coefficient are only rough.", "Through its 4 Br, Cu shares edges with 2 Cu, and corners with 2 Cu (Cu–Br–Cu 103°) and 1 Cr. Through its 6 Br, Cr shares edges with 2 Cr, and corners with 2 Cu.", "The strongest bonds, judged by their lengths, form layers, and the shortest contact between those is Br–Br at 3.63 Å.", "Occupations of the d shells' natural orbitals, out of 1 for each spin, with U = 1 eV on Cr and 3 eV on Cu: Cu, majority 1.00 × 3, 0.99 × 2 and minority 1.00 × 2, 0.99 × 2, 0.77; Cr, majority 0.99 × 2, 0.98, 0.44, 0.43 and minority 0.26, 0.25, 0.08, 0.07 × 2.", "The electrons with a U may settle in several states, and this is the lowest that a search found in this cell.", "It has no gap, as the valence and conduction bands overlap, by at least 0.06 eV.", "The crystal comes out as a metal with its U, which suits insulators: a U favours moments, and an order of charges or orbitals that would open a gap can be missed."]}, "run_times": {"relaxation_and_ground_state": ["The learned potential PET-OMat, first guess at the structure, which DFT may not use (18 atoms): 14 s on 4 vCPUs (AMD EPYC).", "r²SCAN+U+rVV10 single point, 31 runs: from 6 s (18 atoms, 24 k-points, spin-polarised) to 46 s (18 atoms, 75 k-points, spin-polarised, light settings) on 16 vCPUs (AMD EPYC), summing to 8.4 min.", "r²SCAN+U+rVV10 single point, 6 runs (18 atoms, 12 k-points, spin-polarised, light settings): 8 to 13 s each on 4 vCPUs (AMD EPYC), summing to 60 s.", "r²SCAN+U+rVV10 search for the lowest filling of the orbitals, 2 runs (18 atoms, 9 k-points, spin-polarised, light settings): 18 to 22 s each on 4 vCPUs (AMD EPYC).", "r²SCAN+U+rVV10 single point (18 atoms, 24 k-points, spin-polarised): 29 s on 16 vCPUs (AMD EPYC).", "r²SCAN+U+rVV10 relaxation, 7 runs (spin-polarised): from 22 s (18 atoms, 90 k-points, 2 steps) to 1.9 min (36 atoms, 112 k-points, 6 steps) on 16 vCPUs (AMD EPYC), summing to 6.0 min.", "r²SCAN+U+rVV10 single point with band energies, 4 runs (18 atoms, 224 k-points, spin-polarised): from 23 s (bands at 15 k-points) to 37 s (bands at 180 k-points) on 16 vCPUs (AMD EPYC), summing to 1.9 min.", "Together these used 4.6 vCPU-hours."]}}